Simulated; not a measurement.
{"formula": "Gd3YO6", "space_group": "Cmc2_1", "property": "Bader charges", "method": {"name": "r²SCAN, with Bader's analysis of the density", "program": "our DFT code", "known_error": "In our tests on over 100 crystals, our DFT code's and VASP's mean charges of an element differed by 0.01 e in the median, and by about 0.3 e at most, in perchlorates, where our DFT code's match a calculation with all the electrons."}, "notes": ["A Bader charge is not an oxidation state: in a salt it's usually smaller, and in an alloy it also counts how the atoms share the space.", "Our own script averages the atoms' charges, and gives any maximum of the density on a bond between two like atoms of a non-metal or metalloid to those atoms.", "The remaining notes are on the crystal's structure and ground state.", "The gap in r²SCAN is typically 20 to 30% too narrow, by our tests.", "r²SCAN can choose the wrong magnetic order, or give one to a crystal that really has none."], "caution": "The crystal's structure or ground state is in some doubt; see the notes after the results.", "values": {"mean_charges_e": {"Gd": 2.13, "Y": 2.13, "O": -1.42}, "mean_basin_volumes_Å3": {"Gd": 14.7, "Y": 13.8, "O": 14.8}}, "structure": {"cell": {"a": 9.054, "b": 11.255, "c": 5.751}, "sites": [["Gd", "4a", 0, 0.1023, 0], ["Gd", "8b", 0.2008, 0.3876, 0.0547], ["Y", "4a", 0, 0.3372, 0.567], ["O", "4a", 0, 0.2774, 0.2086], ["O", "4a", 0, 0.484, 0.8416], ["O", "8b", 0.1609, 0.2411, 0.7661], ["O", "8b", 0.162, 0.0173, 0.273]], "relaxed_in": "r²SCAN", "starting_structure": "a calculated one from the Alexandria database"}, "ground_state": {"method": "r²SCAN", "program": "our DFT code", "energy_above_hull_meV_per_atom": 82, "magnetic_order": "antiferromagnetic", "kind_of_order_is_decided_in_this_method": false}, "notes_on_the_results": {"notes": ["The remaining notes are on the crystal's structure and ground state.", "Another structure of this formula, one from the Materials Project in space group R-3, lies 67 meV per atom below the crystal.", "The magnetic order is undecided, since the lowest states are too close to rank with confidence."]}, "run_times": {"this_property": ["Our DFT code, r²SCAN single point with Bader charges (20 atoms, 128 k-points, spin-polarised): 89 s on 16 vCPUs (AMD EPYC)."]}}